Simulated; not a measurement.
{"formula": "CsKHfO3", "space_group": "Cmcm", "property": "lattice thermal conductivity", "of": {"temperature_K": 300}, "method": {"name": "harmonic phonons by finite displacements in r²SCAN", "program": "Our DFT code for the forces and phonopy 4.13 for the interpolation, with our own scripts for the force constants and sums", "known_error": "In our tests of r²SCAN, 11 of 136 crystals with a measured structure had an imaginary mode, and in 7 crystals whose lowest mode was at 20i to 73i cm⁻¹, VASP's lay within 9 cm⁻¹ of it."}, "notes": ["The values leave out spin–orbit coupling.", "The remaining notes are on the crystal's structure and ground state.", "The gap in r²SCAN is typically 20 to 30% too narrow, by our tests."], "caution": "Some of these results are doubtful; see the notes after them.", "values": {"conductivity_W_per_m_K": null}, "structure": {"cell": {"a": 6.488, "b": 12.452, "c": 5.928}, "sites": [["Cs", "4c", 0, 0.2387, 0.25], ["K", "4c", 0, 0.9172, 0.25], ["Hf", "4c", 0, 0.5498, 0.25], ["O", "4c", 0, 0.7033, 0.25], ["O", "8e", 0.2971, 0, 0]], "relaxed_in": "r²SCAN", "starting_structure": "a calculated one, made by putting other elements into a structure from the Materials Project or the Crystallography Open Database and relaxing it with the learned potential PET-OMat"}, "ground_state": {"method": "r²SCAN", "program": "our DFT code", "energy_above_hull_meV_per_atom": 0, "magnetic_order": "none"}, "notes_on_the_results": {"notes": ["No conductivity was calculated, since the Boltzmann equation needs every phonon to be real.", "There are imaginary modes at 2 of the 6 wavevectors that were calculated. The lowest calculated mode is 30i cm⁻¹ at Γ. It has 48% of its kinetic energy on O, 28% on Cs and 17% on Hf. O moves furthest. So the crystal would distort at 0 K, unless zero-point motion prevents it. Heat can make such a structure stable, which harmonic phonons can't show."]}, "run_times": {"this_property": ["Our DFT code, r²SCAN single point, 51 runs: from 12 s (12 atoms, 48 k-points) to 99 s (24 atoms, 24 k-points) on 4 vCPUs, summing to 48 min.", "Our DFT code, r²SCAN DFPT permittivity and Born charges with their ground state (12 atoms, 48 k-points, further k-points of its own for the field's response): 6 s on 16 vCPUs (AMD EPYC).", "phonopy, phonon spectrum and thermal properties from given force constants (12 atoms): 3 s on 4 vCPUs (AMD EPYC).", "phonopy, phonon density of states from given force constants (12 atoms): 2 s on 4 vCPUs (AMD EPYC).", "Together these used 3.2 vCPU-hours."]}}